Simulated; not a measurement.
{"formula": "CoFe2(PO4)3", "space_group": "R-3c", "property": "orbital make-up of the electronic states", "method": {"name": "r²SCAN+U (U = 2.3 eV on Co and 2.5 eV on Fe), with Löwdin's projections of the states", "program": "our DFT code", "known_error": "In our tests on eleven compounds of Cr to Ni, VASP's U, which acts on other orbitals than our DFT code's, gave the d states 1 to 9 points more of the valence edge, in one made the lowest empty state another band's, and moved the d states' centre up by up to 0.4 eV and the anion's p down by up to 0.6 in the five where those were compared, while another choice of orbitals often changes a share by 10 to 60% of itself."}, "notes": ["Our DFT code projects the states on free atoms' orbitals, made orthogonal by Löwdin's method, and our own script averages over energy, so counts and shares are approximate.", "A shell's centre is the mean energy of the middle 80% of its filled states, over all its element's atoms, and its marks are the means around their 10% and 90% points. Its count includes its share of the bonds, so a formally empty shell has one too.", "What a shell has below the lowest energy that is counted, as in the 2s bands of N, O and F, is left out, so its count can be short.", "Energies are from the valence-band top, and states are counted down to −12 eV. A shell may have gaps between its marks, so its centre is a mean and needn't be a level. Weight in a distant band can pull a mark far out, and the centre too.", "The U lowers the filled states of the shell that it acts on and raises the empty ones, so these figures depend on its size.", "The shares of the highest filled and the lowest empty state are means over any states that are degenerate with them. Those within 0.3 eV can differ, since a flatter band nearby can outweigh that state.", "The rest of the states lies in shells that aren't named, such as most elements' outer s, or in no orbital, as between the atoms. Most metals' empty p shells aren't projected on, so their neighbours' counts and shares take in part of that weight.", "The remaining notes are on the crystal's structure and ground state.", "In our tests on oxides, the gap in r²SCAN with a U missed measured ones by 0.5 eV on average, and was about as often too wide as too narrow.", "r²SCAN+U can choose the wrong magnetic order, or give one to a crystal that really has none."], "caution": "The crystal's structure or ground state is in some doubt; see the notes after the results.", "values": {"filled_shells": {"Co 3d": {"electrons_per_atom": 6.8, "centre_eV": -4.98, "lower_mark_eV": -7.3, "upper_mark_eV": -1.6}, "Fe 3d": {"electrons_per_atom": 5.6, "centre_eV": -5.52, "lower_mark_eV": -7.6, "upper_mark_eV": -1.6}, "P 3p": {"electrons_per_atom": 1.0, "centre_eV": -5.14, "lower_mark_eV": -7.2, "upper_mark_eV": -2.3}, "O 2p": {"electrons_per_atom": 5.1, "centre_eV": -2.95, "lower_mark_eV": -7.1, "upper_mark_eV": -0.4}}, "shares_within_0.3_eV_of_the_valence_band_top_percent": {"O 2p": 91, "Fe 3d": 5, "Co 3d": 2, "the rest": 2}, "shares_within_0.3_eV_of_the_conduction_band_bottom_percent": {"Co 3d": 73, "O 2p": 24, "Fe 3d": 1, "the rest": 1}, "shares_of_the_highest_filled_state_percent": {"O 2p": 99, "the rest": 1}, "shares_of_the_lowest_empty_state_percent": {"Co 3d": 74, "O 2p": 23, "Fe 3d": 1, "P 3p": 1, "the rest": 1}}, "structure": {"cell": {"a": 8.566, "c": 20.042}, "sites": [["Co", "6b", 0, 0, 0], ["Fe", "12c", 0, 0, 0.1457], ["P", "18e", 0.2983, 0, 0.25], ["O", "36f", 0.0099, 0.177, 0.9285], ["O", "36f", 0.0128, 0.2053, 0.3121]], "relaxed_in": "r²SCAN+U (U = 2.3 eV on Co and 2.5 eV on Fe)", "starting_structure": "a calculated one from the Alexandria database"}, "ground_state": {"method": "r²SCAN+U", "program": "our DFT code", "energy_above_hull_meV_per_atom": 60, "magnetic_order": "antiferromagnetic", "kind_of_order_is_decided_in_this_method": false}, "notes_on_the_results": {"notes": ["The remaining notes are on the crystal's structure and ground state.", "The magnetic order is undecided, since the runs disagree on how the lowest states rank.", "Against the structure on which the magnetic orders were first compared, the lowest one's relaxation strains the crystal by up to 2.2% and shifts atoms by up to 0.09 Å.", "The electrons with a U may settle in several states, and this is the lowest that a search found in this cell."]}, "run_times": {"this_property": ["Our DFT code, r²SCAN+U single point with density of states (36 atoms, 5×5×5 k-mesh, 8×8×8 k-mesh for the density of states, spin-polarised): 6.7 min on 16 vCPUs (AMD EPYC)."]}}